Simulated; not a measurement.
{"series": "Scattering at the faces of PtAl2 (fluorite), flat and bare", "what_changes": "the face", "about": "These values are gathered from the members' own records, and the series may have further members that aren't given here. A pair of members is compared in the methods that have both. The methods disagree on it if two put it in opposite orders, each by more than any stated margin, and it's otherwise too close to tell if one is within that margin. Signs are counted likewise. A percentage is null where the mean size is within the margin. Agreement between methods doesn't show that they're right.", "quantities": [{"quantity": "drift_lost", "methods_and_checks": ["Plane-wave PAW DFT in the DFT code gave the probabilities with which the face reflects each Bloch state at the Fermi level of a half-infinite crystal into each other one. Boltzmann's equation then gave what that costs a current along the face, with the crystal's own band velocities and one mean free path for all states. Nothing is fitted. Each face is flat, and was relaxed in r²SCAN in its smallest repeat. All methods share those structures. Faces and their endings were chosen by their geometry, and not by their energies. drift_lost is 0 for a face that keeps every electron's velocity along it, and 1 for a diffuse one, and it passes 1 where electrons are turned back. One minus it is the specularity that gives a thick film the same resistivity under Fuchs' boundary condition on this crystal's own Fermi surface. That isn't the one that the free-electron formula would fit, nor the share that keeps its wavevector. The added resistivity times the thickness is for one such face on a film that is much thicker than the mean free path, and doesn't depend on that path. Both are means over the current's directions in the face, unless one is named. A point defect's cross-section is the rise in drift_lost over the flat bare face's, times the area for each defect. The atoms are frozen. Left out are roughness on scales beyond the cell, any conduction by surface states or by a covering layer itself, collisions while an electron lingers at the face, and a thin film's own quantised bands. This method missed its lab check. The main method differed from 14 measured rises in resistivity of thin single-crystal films, of 6 elemental metals, by a factor of 1.8 on average (all too low), with a guessed roughness or cover and the other face diffuse. In the one magnet it was over fourfold too low. It differed from 12 measured effects of covering or roughening a face by a factor of 2.0 on average, and on differences between one metal's covers did hardly better than predicting none. Nearly all of those measurements are from one laboratory. No compound has a firm check. Earlier calculations of scattering at faces missed too. For adsorbates in eight small cells, a cutoff of 570 eV, a thicker slab and a denser self-consistent mesh each moved drift_lost by at most 1.5%, four times the summed k-points by at most 3% (but one bare face's by 7%), and a deeper and finer relaxation by at most 6%. Cells 1.5 times as wide moved it by at most 3% for four rough faces and by +13% for an oxidised one, and raised four lone adsorbates' cross-sections by 0 to 23%. A smearing of 0.2 eV can itself change a face's reflections. Quantum wave packets, in tight-binding models fitted to DFT, were run on wide unrelaxed films 4 to 10 nm thick, with a lifetime of 15 fs. Their rise over the bulk's resistivity was the following multiple of this model's for the same finite film: 1.07 to 1.4 for rough Cu(111) and Cu(100), 1.4 to 1.6 for rough Rh(111), 1.6 to 2.4 for rough Mo(100), 0.8 to 0.9 for flat Cu(111), 1.2 to 1.3 for flat Rh(111), and 1.6 to 1.9 for flat Mo(100). On flat Cu(100) they gave a rise of 2 to 4%, where this model gives under 0.5%."], "members": [{"member": "PtAl2(111), ending in Al that lies 0.85 Å above the next layer, of Pt", "r²SCAN": 0.71, "PBEsol": 0.718, "LAK": 0.709, "PBEsol+SOC": 0.719}, {"member": "PtAl2(110)", "r²SCAN": 0.359, "PBEsol": 0.352, "LAK": 0.353, "PBEsol+SOC": 0.344}], "agreement": {"margin": 0.02, "all methods": {"on_each_member's_sign": {"agree": 2, "disagree": 0}, "on_each_pair's_order": {"agree": 1, "disagree": 0}}, "PBEsol against r²SCAN": {"on_each_member's_sign": {"agree": 2, "disagree": 0}, "on_each_pair's_order": {"agree": 1, "disagree": 0}, "mean_difference": 0.0005, "mean_absolute_difference_as_percent_of_the_mean_size": 1.4, "mean_absolute_difference_in_changes_between_members_as_percent_of_their_mean_size": 4.3}, "LAK against r²SCAN": {"on_each_member's_sign": {"agree": 2, "disagree": 0}, "on_each_pair's_order": {"agree": 1, "disagree": 0}, "mean_difference": -0.0035, "mean_absolute_difference_as_percent_of_the_mean_size": 0.7, "mean_absolute_difference_in_changes_between_members_as_percent_of_their_mean_size": 1.4}, "PBEsol+SOC against r²SCAN": {"on_each_member's_sign": {"agree": 2, "disagree": 0}, "on_each_pair's_order": {"agree": 1, "disagree": 0}, "mean_difference": -0.003, "mean_absolute_difference_as_percent_of_the_mean_size": 2.2, "mean_absolute_difference_in_changes_between_members_as_percent_of_their_mean_size": 6.8}}}, {"quantity": "one face's added resistivity times the film's thickness, in µΩ cm nm", "methods_and_checks": ["Plane-wave PAW DFT in the DFT code gave the probabilities with which the face reflects each Bloch state at the Fermi level of a half-infinite crystal into each other one. Boltzmann's equation then gave what that costs a current along the face, with the crystal's own band velocities and one mean free path for all states. Nothing is fitted. Each face is flat, and was relaxed in r²SCAN in its smallest repeat. All methods share those structures. Faces and their endings were chosen by their geometry, and not by their energies. drift_lost is 0 for a face that keeps every electron's velocity along it, and 1 for a diffuse one, and it passes 1 where electrons are turned back. One minus it is the specularity that gives a thick film the same resistivity under Fuchs' boundary condition on this crystal's own Fermi surface. That isn't the one that the free-electron formula would fit, nor the share that keeps its wavevector. The added resistivity times the thickness is for one such face on a film that is much thicker than the mean free path, and doesn't depend on that path. Both are means over the current's directions in the face, unless one is named. A point defect's cross-section is the rise in drift_lost over the flat bare face's, times the area for each defect. The atoms are frozen. Left out are roughness on scales beyond the cell, any conduction by surface states or by a covering layer itself, collisions while an electron lingers at the face, and a thin film's own quantised bands. This method missed its lab check. The main method differed from 14 measured rises in resistivity of thin single-crystal films, of 6 elemental metals, by a factor of 1.8 on average (all too low), with a guessed roughness or cover and the other face diffuse. In the one magnet it was over fourfold too low. It differed from 12 measured effects of covering or roughening a face by a factor of 2.0 on average, and on differences between one metal's covers did hardly better than predicting none. Nearly all of those measurements are from one laboratory. No compound has a firm check. Earlier calculations of scattering at faces missed too. For adsorbates in eight small cells, a cutoff of 570 eV, a thicker slab and a denser self-consistent mesh each moved drift_lost by at most 1.5%, four times the summed k-points by at most 3% (but one bare face's by 7%), and a deeper and finer relaxation by at most 6%. Cells 1.5 times as wide moved it by at most 3% for four rough faces and by +13% for an oxidised one, and raised four lone adsorbates' cross-sections by 0 to 23%. A smearing of 0.2 eV can itself change a face's reflections. Quantum wave packets, in tight-binding models fitted to DFT, were run on wide unrelaxed films 4 to 10 nm thick, with a lifetime of 15 fs. Their rise over the bulk's resistivity was the following multiple of this model's for the same finite film: 1.07 to 1.4 for rough Cu(111) and Cu(100), 1.4 to 1.6 for rough Rh(111), 1.6 to 2.4 for rough Mo(100), 0.8 to 0.9 for flat Cu(111), 1.2 to 1.3 for flat Rh(111), and 1.6 to 1.9 for flat Mo(100). On flat Cu(100) they gave a rise of 2 to 4%, where this model gives under 0.5%."], "members": [{"member": "PtAl2(111), ending in Al that lies 0.85 Å above the next layer, of Pt", "r²SCAN": 11.1, "PBEsol": 11.24, "LAK": 11.03, "PBEsol+SOC": 12.31}, {"member": "PtAl2(110)", "r²SCAN": 5.22, "PBEsol": 5.1, "LAK": 5.14, "PBEsol+SOC": 5.31}], "agreement": {"margin": 0.3, "all methods": {"on_each_member's_sign": {"agree": 2, "disagree": 0}, "on_each_pair's_order": {"agree": 1, "disagree": 0}}, "PBEsol against r²SCAN": {"on_each_member's_sign": {"agree": 2, "disagree": 0}, "on_each_pair's_order": {"agree": 1, "disagree": 0}, "mean_difference": 0.01, "mean_absolute_difference_as_percent_of_the_mean_size": 1.6, "mean_absolute_difference_in_changes_between_members_as_percent_of_their_mean_size": 4.4}, "LAK against r²SCAN": {"on_each_member's_sign": {"agree": 2, "disagree": 0}, "on_each_pair's_order": {"agree": 1, "disagree": 0}, "mean_difference": -0.075, "mean_absolute_difference_as_percent_of_the_mean_size": 0.9, "mean_absolute_difference_in_changes_between_members_as_percent_of_their_mean_size": 0.2}, "PBEsol+SOC against r²SCAN": {"on_each_member's_sign": {"agree": 2, "disagree": 0}, "on_each_pair's_order": {"agree": 1, "disagree": 0}, "mean_difference": 0.65, "mean_absolute_difference_as_percent_of_the_mean_size": 8.0, "mean_absolute_difference_in_changes_between_members_as_percent_of_their_mean_size": 19.0}}}]}